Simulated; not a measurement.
{"formula": "Co7Ni5", "space_group": "Pmm2", "property": "orbital make-up of the electronic states", "method": {"name": "r²SCAN, with Löwdin's projections of the states", "program": "our DFT code", "known_error": "In our tests on 61 crystals, our DFT code and VASP agreed within 0.05 eV on a centre and 1 point on a share nine times in ten, but another choice of orbitals often changes a share by 10 to 60% of itself, and typically moves a centre by 0.1 eV, or by 0.3 for an early metal's d and 0.7 for a metal's p."}, "notes": ["Our DFT code projects the states on free atoms' orbitals, made orthogonal by Löwdin's method, and our own script averages over energy, so counts and shares are approximate.", "A shell's centre is the mean energy of the middle 80% of its filled states, over all its element's atoms, and its marks are the means around their 10% and 90% points. Its count includes its share of the bonds, so a formally empty shell has one too.", "Energies are from the Fermi level, and states are counted down to −12 eV. A shell may have gaps between its marks, so its centre is a mean and needn't be a level. Weight in a distant band can pull a mark far out, and the centre too.", "Densities of states are of both spins, and are converged to about 5%, except beside narrow peaks and in dips. Those at the Fermi level are averaged over about 0.1 eV, so beside a steep edge they take in its tail.", "The rest of the states lies in shells that aren't named, such as most elements' outer s, or in no orbital, as between the atoms. Most metals' empty p shells aren't projected on, so their neighbours' counts and shares take in part of that weight.", "The remaining notes are on the crystal's structure and ground state.", "r²SCAN puts the magnetic metals Cr, Fe and Co too low in energy beside many of their compounds, so one that has been made can seem unstable, most of all where that element is among its competing phases.", "r²SCAN can give a metal moments that are too large, or that the real one lacks, and can choose the wrong order."], "values": {"filled_shells": {"Co 3d": {"electrons_per_atom": 7.7, "centre_eV": -2.94, "lower_mark_eV": -5.1, "upper_mark_eV": -0.9}, "Ni 3d": {"electrons_per_atom": 8.8, "centre_eV": -2.37, "lower_mark_eV": -4.4, "upper_mark_eV": -0.8}}, "states_at_the_fermi_level_per_eV_per_atom": 0.97, "mean_states_per_eV_per_atom_in_ranges_from_the_fermi_level": {"−1.5 to 0 eV": 1.37, "−0.3 to 0 eV": 1.0, "0 to 0.3 eV": 0.95, "0 to 1.5 eV": 1.0}, "shares_at_the_fermi_level_percent": {"Co 3d": 54, "Ni 3d": 37, "the rest": 10}, "states_at_the_fermi_level_per_eV_per_atom_of_its_element": {"Co 3d": 0.89, "Ni 3d": 0.85}}, "structure": {"cell": {"a": 2.459, "b": 7.421, "c": 6.994}, "sites": [["Co", "1a", 0, 0, 0], ["Co", "1a", 0, 0, 0.4977], ["Co", "1d", 0.5, 0.5, 0.7441], ["Co", "2g", 0, 0.3329, 0.4954], ["Co", "2h", 0.5, 0.1659, 0.2463], ["Ni", "1d", 0.5, 0.5, 0.2455], ["Ni", "2g", 0, 0.3333, 0.9958], ["Ni", "2h", 0.5, 0.1663, 0.747]], "relaxed_in": "r²SCAN", "starting_structure": "a calculated one from the Alexandria database"}, "ground_state": {"method": "r²SCAN", "program": "our DFT code", "energy_above_hull_meV_per_atom": 36, "magnetic_order": "ferromagnetic"}, "notes_on_the_results": {"notes": ["Within 1.5 eV of the Fermi level the density of states, per eV and atom and averaged over about 0.1 eV, is highest (2.67) at −1.40 eV. Within 1.5 eV of the Fermi level it is lowest (0.38) at the upper end of that range."]}, "run_times": {"this_property": ["Our DFT code, r²SCAN single point with density of states (12 atoms, 350 k-points, 2,430-point k-mesh for the density of states, spin-polarised): 3.4 min on 16 vCPUs (AMD EPYC)."]}}